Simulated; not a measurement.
{"formula": "ZrIrPtZn", "space_group": "I-4m2", "property": "relaxed structure and formation energy", "method": {"name": "r²SCAN", "program": "our DFT code", "known_error": "On alloys and other crystals with few anions or none in our tests, it missed measured formation enthalpies by 0.05 eV per atom and volumes by 1.5% on average. Its competing phases and elements may have used any of our builds. Put on one zero, their energies agreed within 0.13 meV per atom in nine of ten, but about one magnetic run in fifty ended in another state."}, "notes": ["A learned potential took the relaxation's first steps, and DFT finished it. No distortion of lower symmetry was looked for, except any that an order of spins or orbitals brings, so the crystal may be unstable against one.", "The values with spin–orbit coupling rest on a further run, with no atom moved. All the others leave it out. In our tests on six compounds, our DFT code and VASP differed by 0.01 eV per atom on average in the coupling's effect on the formation energy.", "The hull is built from a list of measured and predicted phases of these elements, in the same method. Most of those were relaxed by a learned potential and then loosely by DFT, which in a few left the potential's cell as it was.", "In our tests the cohesive energies of 22 transition metals missed by 0.4 eV per atom on average, and a compound carries its elements' errors in proportion.", "The states at the Fermi level are averaged over about 0.1 eV.", "The formation energy is relative to ω-Zr (lower in r²SCAN than its usual form), fcc Ir, fcc Pt and hcp Zn.", "Our list of phases has no other structure of this formula, so none was compared."], "structure": {"cell": {"a": 4.143, "c": 7.408}, "sites": [["Zr", "2a", 0, 0, 0], ["Ir", "2c", 0, 0.5, 0.25], ["Pt", "2d", 0, 0.5, 0.75], ["Zn", "2b", 0, 0, 0.5]], "relaxed_in": "r²SCAN", "before_relaxation": {"source": "a calculated one from the Alexandria database", "space_group": "I-4m2", "cell": {"a": 4.169, "c": 7.499}, "sites": [["Zr", "2a", 0, 0, 0], ["Ir", "2c", 0, 0.5, 0.25], ["Pt", "2d", 0, 0.5, 0.75], ["Zn", "2b", 0, 0, 0.5]]}}, "values": {"formation_energy_eV_per_atom": -0.861, "energy_above_hull_meV_per_atom": 0, "cohesive_energy_eV_per_atom": 5.85, "band_gap_eV": 0.0, "states_at_fermi_level_per_eV_per_atom": 0.29, "unenhanced_sommerfeld_coefficient_mJ_per_K2_per_mol_of_atoms": 0.68, "density_g_per_cm3": 14.21, "volume_Å3_per_atom": 15.89, "magnetic_order": "none", "formation_energy_with_spin_orbit_eV_per_atom": -0.84, "band_gap_with_spin_orbit_eV": 0.0, "states_at_fermi_level_with_spin_orbit_per_eV_per_atom": 0.3, "dimensions_of_bonding": 3, "is_polar": false, "nearest_neighbours_Å": {"Ir–Zn": 2.78, "Zr–Ir": 2.78, "Zr–Pt": 2.78}, "neighbours": {"Zr": "4 Ir at 2.78 Å, 4 Pt at 2.78 Å and 4 Zn at 2.93 Å [cuboctahedron]", "Ir": "4 Zr at 2.78 Å, 4 Zn at 2.78 Å and 4 Pt at 2.93 Å [cuboctahedron]", "Pt": "4 Zr at 2.78 Å, 4 Zn at 2.78 Å and 4 Ir at 2.93 Å [cuboctahedron]", "Zn": "4 Ir at 2.78 Å, 4 Pt at 2.78 Å and 4 Zr at 2.93 Å [cuboctahedron]"}, "lowest_mixture_of_other_formulas": [{"formula": "ZrPt2Zn", "space_group": "Pmmn", "share_of_atoms": 0.436, "formation_energy_eV_per_atom": -0.978, "structure_is_from": "OQMD"}, {"formula": "ZrIrZn", "space_group": "Cmcm", "share_of_atoms": 0.259, "formation_energy_eV_per_atom": -0.81, "structure_is_from": "Alexandria"}, {"formula": "ZrIr3", "space_group": "Pm-3m", "share_of_atoms": 0.218, "formation_energy_eV_per_atom": -0.802, "structure_is_from": "the Materials Project"}, {"formula": "Pt7Zn12", "space_group": "Pbam", "share_of_atoms": 0.086, "formation_energy_eV_per_atom": -0.542, "structure_is_from": "the Materials Project"}], "energy_above_that_mixture_meV_per_atom": -3}, "notes_on_the_results": {"notes": ["No lower state came from starting with parallel spins."]}, "run_times": {"relaxation_and_ground_state": ["The learned potential PET-MAD, first guess at the structure, which DFT may not use (4 atoms): 11 s on 4 vCPUs (AMD EPYC).", "Our DFT code, r²SCAN single point, 4 runs (4 atoms): from 5 s (600 k-points, light settings) to 12 s (600 k-points, spin-polarised, light settings) on 4 vCPUs (AMD EPYC), summing to 36 s.", "Our DFT code, r²SCAN relaxation (4 atoms, 600 k-points, 4 steps): 13 s on 4 vCPUs (AMD EPYC).", "Our DFT code, r²SCAN relaxation (4 atoms, 3,456 k-points, 4 steps): 19 s on 16 vCPUs (AMD EPYC).", "Our DFT code, r²SCAN single point with band energies (4 atoms, 800 k-points, bands at 301 k-points): 15 s on 4 vCPUs (AMD EPYC).", "Our DFT code, r²SCAN single point with density of states (4 atoms, 14×14×14 k-mesh): 18 s on 4 vCPUs (AMD EPYC).", "Our DFT code, r²SCAN+SOC single point with density of states (4 atoms, 14×14×14 k-mesh): 19 s on 16 vCPUs (AMD EPYC).", "Together these used 16 vCPU-minutes."]}}